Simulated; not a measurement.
{"material": "Bi5Cu4S10", "space_group": "C2/m (12)", "method": "Plane-wave PAW DFT in our DFT code, on a perfect, fully ordered crystal, which may really be disordered, or stable only at another pressure or temperature. The main method, r²SCAN, relaxed it at 0 K within its space group, and searched its primitive cell for a lower electronic or magnetic state. Its Fermi surface is in r²SCAN, PBEsol, LAK (the meta-GGA of Lebeda, Aschebrock and Kümmel), HSE06 and r²SCAN with spin–orbit coupling, all from that structure and any moments, with no further search. Spin–orbit coupling is left out unless it's named. The interpolated bands were cut into sheets at a row of energies, for a thermal mean at 295 K, and Chambers's formula was summed over the electrons' semiclassical orbits on them, without magnetic breakdown. Except in any section on phonons, the scattering isn't calculated. Every state is assumed to have either the same mean free path λ or the same relaxation time, whose size then cancels from the weak-field Hall coefficient. In r²SCAN, PBEsol, LAK and r²SCAN with spin–orbit coupling the sheets are the program's coarser ones, since the run with the usual ones failed. The Hall tensors for assumed scattering in r²SCAN, PBEsol, LAK, HSE06 and r²SCAN with spin–orbit coupling, at 295 K, and any bands' parts of them, come instead from further runs, in which our own code summed the weak-field limit of Chambers's formula over the sheets' triangles, with no orbits. Those sheets were cut at the usual accuracy.", "definitions": "The Hall tensor R is that of E = (R B) × J, and is negative for electrons. Its mean is a third of its trace. The Hall density is 1/|eR|, from that mean, and counts the carriers only for a single round pocket. ρλ is the resistivity times an equal path, and its mean is that of the mean conductivity. The Hall mobility is the size of the mean R over the mean resistivity, so in an anisotropic metal it mixes directions. It's left out where the anisotropy is extreme, or puts it above the mobility for every choice of axes. The ballistic conductance is per area of the named plane. x lies along a, y in the plane of a and b, and z at right angles to both.", "tests": "Our tests, as shares of a Hall tensor's largest component (or of 0.5e-10 m³/C, if that is more), for assumed scattering: in the main method, finer meshes and sheets moved about 4,000 metals' tensors at 0 K by a median 0.3%, about one in 100 by over 10%, and the worst by 56%. Our own sum over the triangles stands in for the orbits where the usual sheets failed, where ρλ differs over tenfold between directions, or where the tensors at 0 and 295 K lie very far apart. In PBEsol, VASP with BoltzTraP2 repeated 131 cells of up to 8 atoms within a median 2.5% for equal paths and 5% for equal times, though a tenth were over about 20% off, and the worst 73%. The finer settings moved the mean transverse magnetoresistance at 100 T nm by a median 0.3% of itself and up to 20%, where it's over 0.001%. HSE06's k-mesh is twice as coarse as the others', and neither it nor the phonons' meshes were tested.", "lab_check": "Our Hall coefficients missed their lab check, which was fixed beforehand for equal paths. In 15 nonmagnetic compounds at room temperature, two of them silicides and none an aluminide, the main method's differed from the measured ones by a median 59%, with one sign wrong, and 5 of 14 elements' signs were wrong too. For equal times the compounds' differed by 57%, with no sign wrong. With the phonons' own scattering they differed by 39%, with no sign wrong, in the 14 that gave a value. Most of the measurements are of films or were read off figures, and three doubtful ones were left out. Other studies of three of our worst misses, which we looked for only afterwards, differ from those used by up to tenfold and lie nearer to ours, so these figures may overstate our errors up to twofold.", "doubts": ["Some of these results are doubtful; see the notes after them."], "with_the_phonons'_scattering": "Its phonons weren't calculated, so its stability is unchecked too.", "Hall_coefficient_at_295_K_for_assumed_scattering_1e-10_m3_C": {"r²SCAN": {"equal_mean_free_paths": {"xx": 23.6, "xz": 3.64, "yy": 13.8, "zx": 1.04, "zz": 12.1, "mean": 16.5}, "equal_relaxation_times": {"xx": 3.23, "xz": 5.19, "yy": -5.96, "zx": 0.256, "zz": 12.6, "mean": 3.28}}, "PBEsol": {"equal_mean_free_paths": {"xx": 21.0, "xz": 4.73, "yy": 13.7, "zx": 1.3, "zz": 12.4, "mean": 15.7}, "equal_relaxation_times": {"xx": 0.571, "xz": 5.96, "yy": -4.62, "zx": 0.363, "zz": 12.4, "mean": 2.79}}, "LAK": {"equal_mean_free_paths": {"xx": 27.2, "xz": 3.22, "yy": 18.5, "zx": 0.915, "zz": 11.8, "mean": 19.1}, "equal_relaxation_times": {"xx": 6.45, "xz": 3.25, "yy": -5.69, "zx": 0.123, "zz": 12.8, "mean": 4.54}}, "HSE06": {"equal_mean_free_paths": {"xx": 28.9, "xz": -0.481, "yy": 32.5, "zx": 0.513, "zz": 12.8, "mean": 24.7}, "equal_relaxation_times": {"xx": 5.7, "xz": 7.12, "yy": -5.54, "zx": 0.305, "zz": 12.1, "mean": 4.07}}, "r²SCAN with spin–orbit coupling": {"equal_mean_free_paths": {"xx": 25.3, "xz": 1.81, "yy": 6.68, "zx": 0.366, "zz": 10.2, "mean": 14.1}, "equal_relaxation_times": {"xx": 9.89, "xz": 1.51, "yy": -8.54, "zx": 0.098, "zz": 12.9, "mean": 4.76}}}, "its_mean_for_equal_paths": {"sign": "All 5 methods with a value have it positive, though they share that assumption.", "range_across_methods_1e-10_m3_C": 10.6, "as_percent_of_their_mean_size": 59.0}, "from_that_mean": {"r²SCAN": {"sign": "as of holes", "Hall_density_1e22_per_cm3": 0.379, "Hall_density_per_atom": 0.0834, "Hall_mobility_for_each_nm_of_path_cm2_V_s": 2.58}, "PBEsol": {"sign": "as of holes", "Hall_density_1e22_per_cm3": 0.397, "Hall_density_per_atom": 0.0875, "Hall_mobility_for_each_nm_of_path_cm2_V_s": 2.51}, "LAK": {"sign": "as of holes", "Hall_density_1e22_per_cm3": 0.326, "Hall_density_per_atom": 0.0718, "Hall_mobility_for_each_nm_of_path_cm2_V_s": 2.92}, "HSE06": {"sign": "as of holes", "Hall_density_1e22_per_cm3": 0.252, "Hall_density_per_atom": 0.0556, "Hall_mobility_for_each_nm_of_path_cm2_V_s": 3.54}, "r²SCAN with spin–orbit coupling": {"sign": "as of holes", "Hall_density_1e22_per_cm3": 0.444, "Hall_density_per_atom": 0.0978, "Hall_mobility_for_each_nm_of_path_cm2_V_s": 2.04}}, "by_band_in_r²SCAN_for_equal_paths": {"about": "The bands near the Fermi level, upwards in energy, but for those with next to no part. Two that a screw axis sticks together on a face of the zone count as one.", "bands": [{"percent_of_the_conductivity": 0.0, "part_of_the_mean_Hall_coefficient_1e-10_m3_C": 0.091}, {"percent_of_the_conductivity": 0.5, "part_of_the_mean_Hall_coefficient_1e-10_m3_C": 0.989}, {"percent_of_the_conductivity": 7.2, "part_of_the_mean_Hall_coefficient_1e-10_m3_C": 14.6}, {"percent_of_the_conductivity": 37.6, "part_of_the_mean_Hall_coefficient_1e-10_m3_C": 2.7}, {"percent_of_the_conductivity": 54.6, "part_of_the_mean_Hall_coefficient_1e-10_m3_C": -1.87}]}, "magnetoresistance": {"about": "The rise of the resistivity in a field, in % and to no finer than 0.001, for equal paths. It depends only on the field times the path. A mean is over fields and currents along x, y and z. These values have no lab check.", "transverse_mean": {"r²SCAN": {"100 T nm": 3.8, "1000 T nm": 88.0}, "PBEsol": {"100 T nm": 4.1, "1000 T nm": 94.0}, "LAK": {"100 T nm": 3.6, "1000 T nm": 87.0}, "HSE06": {"100 T nm": 3.4, "1000 T nm": 80.0}, "r²SCAN with spin–orbit coupling": {"100 T nm": 2.8, "1000 T nm": 86.0}}, "longitudinal_mean": {"r²SCAN": {"100 T nm": 2.1, "1000 T nm": 32.0}, "PBEsol": {"100 T nm": 2.4, "1000 T nm": 36.0}, "LAK": {"100 T nm": 1.9, "1000 T nm": 30.0}, "HSE06": {"100 T nm": 1.7, "1000 T nm": 27.0}, "r²SCAN with spin–orbit coupling": {"100 T nm": 1.6, "1000 T nm": 32.0}}, "in_r²SCAN_at_100_T_nm": {"field along x": {"current along x": 0.8, "current along y": 1.0, "current along z": 7.7}, "field along y": {"current along x": 2.4, "current along y": 0.59, "current along z": 4.3}, "field along z": {"current along x": 5.3, "current along y": 2.1, "current along z": 4.8}}}, "Fermi_surface": {"r²SCAN": {"rho_lambda_1e-16_ohm_m2": {"xx": 50.5, "xz": -8.76, "yy": 42.9, "zx": -8.76, "zz": 273.0, "mean": 64.0}, "mean_speed_1e5_m_s": 2.42, "ballistic_conductance_1e15_S_m2": {"(001)": 0.0452, "(100)": 0.123, "(010)": 0.143, "(110)": 0.144, "(101)": 0.0826, "(011)": 0.138, "(111)": 0.136}}, "PBEsol": {"rho_lambda_1e-16_ohm_m2": {"xx": 49.4, "xz": -8.64, "yy": 42.9, "zx": -8.64, "zz": 238.0, "mean": 62.6}, "mean_speed_1e5_m_s": 2.39, "ballistic_conductance_1e15_S_m2": {"(001)": 0.0502, "(100)": 0.127, "(010)": 0.145, "(110)": 0.146, "(101)": 0.0872, "(011)": 0.139, "(111)": 0.138}}, "LAK": {"rho_lambda_1e-16_ohm_m2": {"xx": 52.9, "xz": -8.75, "yy": 42.0, "zx": -8.75, "zz": 332.0, "mean": 65.5}, "mean_speed_1e5_m_s": 2.32, "ballistic_conductance_1e15_S_m2": {"(001)": 0.0399, "(100)": 0.118, "(010)": 0.144, "(110)": 0.145, "(101)": 0.077, "(011)": 0.138, "(111)": 0.137}}, "HSE06": {"rho_lambda_1e-16_ohm_m2": {"xx": 49.7, "xz": -10.9, "yy": 52.1, "zx": -10.9, "zz": 290.0, "mean": 69.8}, "mean_speed_1e5_m_s": 3.22, "ballistic_conductance_1e15_S_m2": {"(001)": 0.0398, "(100)": 0.122, "(010)": 0.123, "(110)": 0.124, "(101)": 0.0789, "(011)": 0.118, "(111)": 0.117}}, "r²SCAN with spin–orbit coupling": {"rho_lambda_1e-16_ohm_m2": {"xx": 54.6, "xz": -1.92, "yy": 44.5, "zx": -1.92, "zz": 365.0, "mean": 68.9}, "mean_speed_1e5_m_s": 2.31, "ballistic_conductance_1e15_S_m2": {"(001)": 0.0384, "(100)": 0.112, "(010)": 0.137, "(110)": 0.137, "(101)": 0.0721, "(011)": 0.131, "(111)": 0.129}}}, "at_0_K": {"Hall_coefficient_1e-10_m3_C": {"r²SCAN": {"equal_mean_free_paths": {"xx": 2.94, "xz": 5.47, "yy": -29.7, "zx": 0.796, "zz": 6.97, "mean": -6.61}, "equal_relaxation_times": {"xx": -17.7, "xz": 11.3, "yy": -32.0, "zx": 0.333, "zz": 11.5, "mean": -12.8}}, "PBEsol": {"equal_mean_free_paths": {"xx": 4.93, "xz": 0.704, "yy": -3.9, "zx": -0.034, "zz": 8.63, "mean": 3.22}, "equal_relaxation_times": {"xx": -18.8, "xz": 8.97, "yy": -17.9, "zx": 0.252, "zz": 10.8, "mean": -8.63}}, "LAK": {"equal_mean_free_paths": {"xx": 4.76, "xz": 5.36, "yy": -59.1, "zx": 0.709, "zz": 6.7, "mean": -15.9}, "equal_relaxation_times": {"xx": -16.1, "xz": 9.68, "yy": -49.2, "zx": 0.207, "zz": 12.2, "mean": -17.7}}, "HSE06": {"equal_mean_free_paths": {"xx": 8.19, "xz": 7.8, "yy": 31.4, "zx": 1.1, "zz": 11.5, "mean": 17.0}, "equal_relaxation_times": {"xx": -1.31, "xz": 8.26, "yy": -7.54, "zx": 0.203, "zz": 10.6, "mean": 0.573}}, "r²SCAN with spin–orbit coupling": {"equal_mean_free_paths": {"xx": 2.56, "xz": 4.34, "yy": -0.16, "zx": 0.64, "zz": 8.13, "mean": 3.51}, "equal_relaxation_times": {"xx": -7.97, "xz": 7.91, "yy": -16.6, "zx": 0.54, "zz": 11.5, "mean": -4.37}}}, "largest_change_of_a_component_with_finer_meshes_and_sheets_in_r²SCAN": {"equal_mean_free_paths": {"1e-10_m3_C": 0.25, "percent_of_the_largest_component": 0.9}, "equal_relaxation_times": {"1e-10_m3_C": 0.13, "percent_of_the_largest_component": 0.4}}}, "copper_calculated_likewise": {"Hall_coefficient_at_295_K_1e-10_m3_C": {"with_the_phonons'_scattering": {"r²SCAN": -0.399, "PBEsol": -0.389, "RPBE": -0.477}, "equal_mean_free_paths": {"r²SCAN": -0.357, "PBEsol": -0.358, "LAK": -0.35, "HSE06": -0.375}, "equal_relaxation_times": {"r²SCAN": -0.452, "PBEsol": -0.453, "LAK": -0.444, "HSE06": -0.472}}, "transverse_magnetoresistance_at_100_T_nm_percent": {"r²SCAN": 0.027, "PBEsol": 0.027, "LAK": 0.027, "HSE06": 0.028}}, "structure_in_r²SCAN": {"conventional_cell": {"lengths_A": [17.5529, 3.8811, 12.8791], "angles_deg": [90.0, 107.46, 90.0]}, "primitive_vectors_A": [[8.7765, -1.9405, 0.0], [8.7765, 1.9405, 0.0], [-3.8641, 0.0, 12.2858]], "fractional_sites": [["Bi", 0.0, 0.0, 0.0], ["Bi", 0.2007, 0.2007, 0.3373], ["Bi", 0.7993, 0.7993, 0.6627], ["Bi", 0.4131, 0.4131, 0.226], ["Bi", 0.5869, 0.5869, 0.774], ["Cu", 0.0954, 0.0954, 0.5119], ["Cu", 0.9046, 0.9046, 0.4881], ["Cu", 0.2852, 0.2852, 0.9464], ["Cu", 0.7148, 0.7148, 0.0536], ["S", 0.0223, 0.0223, 0.6334], ["S", 0.9777, 0.9777, 0.3666], ["S", 0.1538, 0.1538, 0.9738], ["S", 0.8462, 0.8462, 0.0262], ["S", 0.2409, 0.2409, 0.7612], ["S", 0.7591, 0.7591, 0.2388], ["S", 0.3367, 0.3367, 0.4957], ["S", 0.6633, 0.6633, 0.5043], ["S", 0.4579, 0.4579, 0.8343], ["S", 0.5421, 0.5421, 0.1657]]}, "notes_on_the_results": {"doubts": ["In HSE06 the program warned of a possible lower state, with a gap or unpaired spins, though true metals can get that warning too. None was searched for.", "For a field along at least one axis, the Hall coefficient's sign depends on the scattering.", "In r²SCAN its ρλ differs 6.4-fold between directions, so a polycrystal's Hall coefficient can lie far from this mean."]}, "run_times": ["r²SCAN relaxation of the crystal, with a search for lower electronic states, in our DFT code (19 atoms): 1,284 s on 32 vCPUs (Intel Xeon).", "r²SCAN Fermi sheets at 295 K, with their orbits in a magnetic field, in our DFT code, in which at least one calculation stopped for want of memory: 255 s on 16 vCPUs (Intel Xeon).", "r²SCAN Fermi sheets at 295 K, with their orbits in a magnetic field, in our DFT code (19 atoms): 232 s on 16 vCPUs (AMD EPYC 9755).", "r²SCAN Fermi sheets at 0 K, with their orbits in a magnetic field, in our DFT code, 2 runs (19 atoms): 184 to 498 s each on 16 vCPUs (AMD EPYC 9755, Intel Xeon).", "PBEsol Fermi sheets at 295 K, with their orbits in a magnetic field, in our DFT code, in which at least one calculation stopped for want of memory: 291 s on 16 vCPUs (AMD EPYC).", "PBEsol Fermi sheets at 295 K, with their orbits in a magnetic field, in our DFT code (19 atoms): 119 s on 16 vCPUs (Intel Xeon).", "PBEsol Fermi sheets at 0 K, with their orbits in a magnetic field, in our DFT code (19 atoms): 135 s on 16 vCPUs (Intel Xeon).", "LAK Fermi sheets at 295 K, with their orbits in a magnetic field, in our DFT code, in which at least one calculation stopped for want of memory: 351 s on 16 vCPUs (Intel Xeon).", "LAK Fermi sheets at 295 K, with their orbits in a magnetic field, in our DFT code (19 atoms): 269 s on 16 vCPUs (Intel Xeon).", "LAK Fermi sheets at 0 K, with their orbits in a magnetic field, in our DFT code (19 atoms): 775 s on 16 vCPUs (Intel Xeon).", "HSE06 Fermi sheets at 295 K, with their orbits in a magnetic field, in our DFT code (19 atoms): 1,405 s on 16 vCPUs (Intel Xeon).", "HSE06 Fermi sheets at 0 K, with their orbits in a magnetic field, in our DFT code (19 atoms): 712 s on 16 vCPUs (Intel Xeon).", "r²SCAN with spin–orbit coupling Fermi sheets at 295 K, with their orbits in a magnetic field, in our DFT code, in which at least one calculation stopped for want of memory, 2 runs: 459 to 874 s each on 16 vCPUs (Intel Xeon).", "r²SCAN with spin–orbit coupling Fermi sheets at 295 K, with their orbits in a magnetic field, in our DFT code (19 atoms): 417 s on 32 vCPUs (Intel Xeon).", "r²SCAN with spin–orbit coupling Fermi sheets at 0 K, with their orbits in a magnetic field, in our DFT code, in which at least one calculation stopped for want of memory: 576 s on 16 vCPUs (Intel Xeon).", "r²SCAN with spin–orbit coupling Fermi sheets at 0 K, with their orbits in a magnetic field, in our DFT code (19 atoms): 430 s on 32 vCPUs (AMD EPYC 9755).", "r²SCAN Fermi sheets at 295 K, for the sum over their triangles, in our DFT code (19 atoms): 978 s on 16 vCPUs (Intel Xeon).", "PBEsol Fermi sheets at 295 K, for the sum over their triangles, in our DFT code (19 atoms): 479 s on 16 vCPUs (AMD EPYC).", "LAK Fermi sheets at 295 K, for the sum over their triangles, in our DFT code (19 atoms): 581 s on 16 vCPUs (AMD EPYC).", "HSE06 Fermi sheets at 295 K, for the sum over their triangles, in our DFT code (19 atoms): 3,450 s on 16 vCPUs (Intel Xeon).", "r²SCAN with spin–orbit coupling Fermi sheets at 295 K, for the sum over their triangles, in our DFT code, in which at least one calculation stopped for want of memory: 190 s on 16 vCPUs (AMD EPYC).", "r²SCAN with spin–orbit coupling Fermi sheets at 295 K, for the sum over their triangles, in our DFT code, in which at least one calculation stopped for want of memory (19 atoms): 808 s on 32 vCPUs (Intel Xeon).", "r²SCAN with spin–orbit coupling Fermi sheets at 295 K, for the sum over their triangles, in our DFT code (19 atoms): 1,136 s on 32 vCPUs (AMD EPYC)."]}